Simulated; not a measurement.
{"formula": "BiOBr", "space_group": "P4/nmm", "property": "the optical frequencies, with the atoms that move in each", "method": {"name": "lattice dynamics at Γ, starting from the crystal as relaxed in HSEsol", "program": "our DFT code", "run_in": "HSEsol", "as_run": ["Our DFT code calculated the vibrations at Γ by perturbation theory in HSEsol, for the relaxed crystal."], "in_general": "The harmonic frequencies at the zone centre of the primitive cell are calculated in the ground state's own method and magnetic order, for a metal or an insulator. They leave out the longitudinal shift, anharmonicity and the rest of the zone, so they can't show that a crystal is stable. Against 15 or more crystals' measurements, r²SCAN's and HSE06's highest frequency was typically 2 or 3% off, more if soft. Our DFT code gives the force constants, or VASP the forces on displaced atoms, from which our own scripts take them. The scripts impose the crystal's symmetry and the acoustic sum rule, and find the modes."}, "notes": ["Our DFT code calculated the vibrations at Γ by perturbation theory in HSEsol, for the relaxed crystal."], "values": {"lowest_optical_vibration_at_Γ_in_cm⁻¹": 63, "highest_vibration_at_Γ_without_the_longitudinal_shift_in_cm⁻¹": 495}, "structure": {"origin_choice": 2, "cell": {"a": 3.877, "c": 8.388}, "sites": [["Bi", "2c", 0.25, 0.25, 0.1473], ["O", "2a", 0.75, 0.25, 0], ["Br", "2c", 0.25, 0.25, 0.6677]], "relaxed_in": "HSEsol", "starting_structure": "a measured one from the Crystallography Open Database"}, "notes_on_the_results": {"notes": ["Optical vibrations at Γ in cm⁻¹, each with the element that has the largest share of its kinetic energy: 63 (×2, 70% Br), 68 (×2, 97% Bi), 83 (×2, 97% Br), 108 (87% Br), 109 (73% Br), 170 (87% Bi), 274 (×2, 94% O), 396 (100% O), 443 (×2, 100% O), 495 (94% O). In a polar crystal these are the transverse frequencies.", "Each element's frequency in cm⁻¹, if one of its atoms moved in every primitive cell, all in step, with the other atoms held, as a root mean square over sites and directions: Bi 98, O 392 and Br 91. That leaves out the forces between an atom and its own copies, the nearest 3.9 Å away, so an atom that moved alone could be far faster. The root mean square of all the frequencies at Γ, with the three acoustic ones as zero, is 239 cm⁻¹."]}, "run_times": {"this_calculation": ["Our DFT code, HSEsol DFPT Γ-point phonons with their ground state (6 atoms, 128 k-points): 3.0 min on 32 vCPUs (Intel Xeon)."]}}